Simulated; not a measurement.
{"reaction": "GeCpMe3 → GeCpMe2 + Me", "what": "Loss of Me from (cyclopentadienyl)trimethylgermane as a radical, in the gas", "ligands": {"Cp": "cyclopentadienyl", "Me": "methyl"}, "about": "Each species is calculated as one uncharged molecule in vacuum, in its lowest form found, whatever its form in a real solid, liquid or vapour. Molecules are chosen to fill series, and some have never been made.", "series": ["Loss of Me from MCpMe3 as a radical, in the gas", "Loss of Me from GeMe3Z as a radical, in the gas"], "method": {"program": "The DFT code, in Gaussian basis sets, with all electrons and scalar relativity (X2C).", "structures": "Shapes, conformers and spins were searched with the learned potential OrbMol-v2. The lowest few of each spin were then relaxed in PBE0-D3(BJ), which also gave the harmonic vibrations. That used x2c-TZVPPall on C and H, and the energies' basis on other atoms.", "energies": "Single points on those structures, each with a search for lower electronic states, in x2c-TZVPPall (quadruple zeta from K on) with added diffuse functions, and with no counterpoise correction. Open shells are unrestricted, and so is a singlet where that lowers it. Each species has the spin that is lowest in ωB97M-V, which is the main method. ωB97M(2) is a double hybrid.", "CCSD(T)": "On restricted Hartree–Fock orbitals, in x2c-TZVPPall, plus MP2's change on going to x2c-QZVPPall with added diffuse functions. Hf to Hg instead have cc-pwCVTZ-PP and cc-pwCVQZ-PP, with core potentials. The valence is correlated, with any shells just under it, and the rest is frozen. It isn't extrapolated to a complete basis.", "thermal_terms": "An ideal gas at 1 bar, of rigid rotors with PBE0-D3(BJ)'s unscaled harmonic vibrations. The entropy of modes under about 100 cm⁻¹ is damped by Grimme's formula. Only one conformer counts, so entropies and free energies of floppy molecules are rough. All the methods share these terms, and the spin–orbit shift.", "charges_and_bond_orders": "Intrinsic charges and spin populations come from the DFT code's own form of intrinsic atomic orbitals, and bond orders are Wiberg–Mayer indices in similar orbitals.", "spin_orbit_coupling": "Only degenerate radicals' first-order lowering is counted, from their PBE0 orbitals, or for a free atom from the DFT code's built-in PBE atom."}, "check_against_measurements": "On 36 measured main-group bond enthalpies (nearly all to H, halogens or alkyls, and none of them to Ga or In), ωB97M-V is off by a mean of 10 kJ/mol (3.1%), and passes the marks that were set beforehand. Its changes between like molecules are 18% off, and 40 of the 40 clear ones have the right sign. The other methods' mean errors are PBE0-D3(BJ) 4.7% on 39, r²SCAN-D4 5.4% on 39, ωB97M(2) 3.3%, CCSD(T) 3.3% on 38. Cases that the two ωB97M functionals were probably fitted to don't count for those.", "check_of_the_search": "Of 139 random reactions that were searched again, with 2.5 times the effort and other random starts, 0 of 263 species and 2 of 32 saddles came out over 4 kJ/mol lower. The largest fall in a barrier was 41 kJ/mol (13%). The reaction enthalpies moved by a mean of 0.1 kJ/mol (0.04%). That leaves out 1 whose repeat hadn't ended.", "products_less_reactants": {"enthalpy_at_298_K_kJ_per_mol": {"ωB97M-V": 333.8, "PBE0-D3(BJ)": 322.9, "r²SCAN-D4": 304.5, "ωB97M(2)": 340.3, "CCSD(T)": 336.0}, "agreement": "The 5 values agree on its sign. They span 36 kJ/mol, or 11% of ωB97M-V's.", "its_parts_kJ_per_mol": {"ωB97M-V electronic energy": 349.1, "spin–orbit shift": 0.0, "PBE0-D3(BJ) zero-point energy": -20.1, "heating to 298 K": 4.8}, "PBE0-D3(BJ)_entropy_at_298_K_J_per_mol_K": 167, "ωB97M-V_Gibbs_energy_at_1_bar_kJ_per_mol": {"298 K": 284, "500 K": 249, "700 K": 215}, "D3(BJ)_dispersion's_part_of_PBE0's_value_kJ_per_mol": 8.8}, "the_broken_bond_in_PBE0-D3(BJ)": {"ligand": "Me", "distances_Å": {"Ge–C": 1.951}, "bond_order": 0.91, "relaxed_force_constant_N_per_m": 256, "ligand's_intrinsic_charge_e": -0.25, "ligand's_Bader_charge_e": -0.39, "electronic_energy_to_part_the_unrelaxed_fragments_kJ_per_mol": 373, "their_relaxation_afterwards_kJ_per_mol": {"the rest": -2, "the ligand": -33}}, "ceilings_on_the_rate": {"method": "A rough ceiling, as no path was searched: the equilibrium constant, times the rate at which the two products would rejoin if every collision of hard spheres 5 Å across did so, and at most kT/h. A barrier to rejoining, a change of spin or the need to line up makes the real rate lower, perhaps by powers of ten. It's the forward rate alone, in the high-pressure limit, so a small molecule at a reactor's pressure can be far slower, and a surface far faster. The rates aren't checked against measurements, and an error of 10 kJ/mol changes one 8-fold at 300 °C. The methods share their entropies, whose error can be tenfold too, and isn't in the spread.", "200 °C": {"log10_of_the_rate_per_s": {"ωB97M-V": -18.0, "PBE0-D3(BJ)": -16.8, "r²SCAN-D4": -14.8, "ωB97M(2)": -18.7, "CCSD(T)": -18.3}, "spread_across_methods_in_powers_of_ten": 3.9, "in_ωB97M-V": {"set_by": "the products' parting", "ΔH_kJ_per_mol": 334, "log10_of_the_prefactor_of_exp(−ΔH/RT)_per_s": 18.9}}, "300 °C": {"log10_of_the_rate_per_s": {"ωB97M-V": -11.6, "PBE0-D3(BJ)": -10.6, "r²SCAN-D4": -8.9, "ωB97M(2)": -12.2, "CCSD(T)": -11.8}, "spread_across_methods_in_powers_of_ten": 3.3, "in_ωB97M-V": {"set_by": "the products' parting", "ΔH_kJ_per_mol": 334, "log10_of_the_prefactor_of_exp(−ΔH/RT)_per_s": 18.8}}, "400 °C": {"log10_of_the_rate_per_s": {"ωB97M-V": -7.1, "PBE0-D3(BJ)": -6.3, "r²SCAN-D4": -4.8, "ωB97M(2)": -7.6, "CCSD(T)": -7.3}, "spread_across_methods_in_powers_of_ten": 2.8, "in_ωB97M-V": {"set_by": "the products' parting", "ΔH_kJ_per_mol": 333, "log10_of_the_prefactor_of_exp(−ΔH/RT)_per_s": 18.7}}}, "species": [{"species": "GeCpMe3", "name": "(cyclopentadienyl)trimethylgermane", "formula": "C8H14Ge", "spin": "singlet", "starts_relaxed": {"by the learned potential": 32, "by DFT, until clearly higher": 1}, "in_PBE0-D3(BJ)": {"bonds_to_the_centre": [{"ligand": "Cp", "count": 1, "binds": "by 1 of its 5 possible donor atoms", "distances_Å": {"Ge–C": [2.011, 2.81, 2.811, 3.608, 3.609]}, "sum_of_those_bonds'_orders": 0.87, "relaxed_force_constant_N_per_m": 188, "ligand's_intrinsic_charge_e": -0.32}, {"ligand": "Me", "count": 3, "distances_Å": {"Ge–C": 1.951}, "bond_order": 0.91, "relaxed_force_constant_N_per_m": 256, "ligand's_intrinsic_charge_e": -0.25}], "angles_degrees": {"C–Ge–C": [110, 111], "C–Ge–Cp": [108, 110]}, "centre's_charge_e": {"intrinsic": 1.04, "Bader": 1.6}, "dipole_moment_D": 1.36, "highest_filled_level_eV": -6.15, "orbital_gap_eV": 5.8, "zero_point_energy_kJ_per_mol": 507.4, "entropy_at_298_K_J_per_mol_K": 452, "strongest_harmonic_infrared_bands_[cm⁻¹,km/mol]": [[679, 46], [742, 70], [836, 148], [960, 96], [1258, 40]], "atoms_Å": "Ge 0.000 0.000 0.000; C 1.342 -2.358 -0.735; C 1.410 -2.602 -2.066; C 0.091 -2.461 -2.637; C -0.782 -2.132 -1.655; C -0.038 -1.972 -0.394; H 2.159 -2.393 -0.029; H 2.303 -2.852 -2.621; H -0.149 -2.590 -3.684; H -1.844 -1.966 -1.764; H -0.474 -2.413 0.504; C 1.116 0.267 1.578; H 2.148 -0.013 1.367; H 1.096 1.316 1.875; H 0.754 -0.334 2.413; C -1.828 0.562 0.385; H -1.847 1.623 0.640; H -2.237 -0.001 1.225; H -2.467 0.405 -0.485; C 0.715 0.960 -1.529; H 0.798 2.021 -1.290; H 0.060 0.842 -2.391; H 1.701 0.577 -1.788"}}, {"species": "GeCpMe2", "name": "(cyclopentadienyl)dimethylgermanium", "formula": "C7H11Ge", "spin": "doublet", "⟨S²⟩_in_ωB97M-V": 0.754, "starts_relaxed": {"by the learned potential": 32, "by DFT, until clearly higher": 3}, "in_PBE0-D3(BJ)": {"bonds_to_the_centre": [{"ligand": "Cp", "count": 1, "binds": "by 1 of its 5 possible donor atoms", "distances_Å": {"Ge–C": [2.041, 2.731, 2.822, 3.508, 3.552]}, "sum_of_those_bonds'_orders": 0.96, "relaxed_force_constant_N_per_m": 156, "ligand's_intrinsic_charge_e": -0.29}, {"ligand": "Me", "count": 1, "distances_Å": {"Ge–C": 1.967}, "bond_order": 0.93, "relaxed_force_constant_N_per_m": 228, "ligand's_intrinsic_charge_e": -0.23}, {"ligand": "Me", "count": 1, "distances_Å": {"Ge–C": 1.957}, "bond_order": 0.95, "relaxed_force_constant_N_per_m": 238, "ligand's_intrinsic_charge_e": -0.21}], "angles_degrees": {"C–Ge–C": [111], "C–Ge–Cp": [108, 110]}, "centre's_charge_e": {"intrinsic": 0.72, "Bader": 1.11}, "centre's_intrinsic_spin_population": 0.78, "dipole_moment_D": 1.03, "highest_filled_level_eV": -5.29, "orbital_gap_eV": 3.0, "zero_point_energy_kJ_per_mol": 409.1, "entropy_at_298_K_J_per_mol_K": 425, "strongest_harmonic_infrared_bands_[cm⁻¹,km/mol]": [[668, 36], [776, 73], [790, 27], [831, 29], [935, 85]], "atoms_Å": "Ge 0.000 0.000 0.000; C 0.252 3.466 0.479; C 1.116 2.491 0.082; C 1.056 1.393 1.053; C 0.151 1.873 2.105; C -0.343 3.081 1.732; H 0.038 4.379 -0.058; H 1.734 2.494 -0.804; H 1.975 0.882 1.334; H -0.100 1.315 2.995; H -1.078 3.661 2.274; C 1.013 -0.453 -1.625; H 2.056 -0.655 -1.384; H 0.961 0.380 -2.329; H 0.582 -1.338 -2.093; C -1.776 0.694 -0.440; H -2.521 0.326 0.263; H -1.749 1.784 -0.391; H -2.044 0.378 -1.449"}}, {"species": "Me", "name": "methyl radical", "formula": "CH3", "smiles": "[CH3]", "spin": "doublet", "⟨S²⟩_in_ωB97M-V": 0.753}], "run_times": ["search over shapes, conformers and spins, with the learned potential OrbMol-v2, 3 runs (4 to 23 atoms): 14 to 158 s each on 4 vCPUs (AMD EPYC).", "PBE0-D3(BJ) relaxations and vibrations, in the DFT code, 2 runs (19 to 23 atoms): 198 to 447 s each on 8 vCPUs (AMD EPYC).", "single points in four functionals, with PBE0's charges and bond orders, in the DFT code, 2 runs (19 to 23 atoms): 124 to 174 s each on 8 vCPUs (AMD EPYC).", "PBE0-D3(BJ) relaxations and vibrations, in the DFT code (4 atoms): 14 s on 4 vCPUs (Intel Xeon).", "single points in four functionals, with PBE0's charges and bond orders, in the DFT code (4 atoms): 15 s on 4 vCPUs (AMD EPYC).", "CCSD(T) in a triple-zeta basis, and MP2 in a quadruple-zeta one, in the DFT code, 2 runs (19 to 23 atoms): 574 to 1,508 s each on 32 vCPUs (AMD EPYC, Intel Xeon).", "CCSD(T) in a triple-zeta basis, and MP2 in a quadruple-zeta one, in the DFT code, in which at least one calculation stopped for want of memory (19 atoms): 223 s on 16 vCPUs (AMD EPYC).", "CCSD(T) in a triple-zeta basis, and MP2 in a quadruple-zeta one, in the DFT code (4 atoms): 4 s on 4 vCPUs (AMD EPYC).", "PBE0-D3(BJ) single points of the two unrelaxed fragments, in the DFT code (19 atoms): 12 s on 8 vCPUs (AMD EPYC)."]}